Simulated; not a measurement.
{"formula": "Gd2CuO4", "space_group": "I4/mmm", "property": "electric field gradients and quadrupole couplings", "method": {"name": "r²SCAN", "program": "dft", "known_error": "In our tests on 74 crystals, none a known magnet or with a U, 83 quadrupole couplings lay typically 10% from the measured ones, but small ones can be far off, and in four salts with nearly degenerate d orbitals Fe's Mössbauer splittings were mostly 1.6 to 3 times too large."}, "notes": ["The gradients are for atoms at rest. Vzz is the tensor's principal value of largest size. A coupling is the size of eQVzz/h, for the isotope's tabulated quadrupole moment Q (Stone, IAEA, INDC(NDS)-0833, 2021). A site's number counts its element's sites in the structure's order.", "Spin–orbit coupling is left out, which can move the gradients at and beside Gd. In our tests it moved some heavy elements' by next to nothing, and Bi's in Bi₂Se₃ by over half.", "The gradient at Gd is less sure than the known error says: in our tests on three metals, Gd's was 0.4 to 1.6 times the measured one.", "The gradients are those of the magnetic state, whose order, uneven filling of the orbitals or slight distortion can give a site a gradient or an asymmetry that the structure's symmetry forbids. Where it makes a site's atoms differ, the largest is given. An NQR line leaves out the hyperfine field of that order, which would split it.", "The remaining notes are on the crystal's structure and ground state.", "A real form can lie above another if it is made at high pressure or temperature. DFT can also misrank two forms, as r²SCAN puts rutile above anatase, and hcp Co above bcc.", "Without a U, r²SCAN can turn an insulating oxide or halide with moments into a metal.", "r²SCAN can choose the wrong magnetic order in a metal."], "caution": "Some of these results are doubtful; see the notes after them.", "values": {"sites": {"Gd": {"Vzz_1e21_V_per_m2": 3.94, "asymmetry": 0.0, "isotope": "155Gd", "quadrupole_coupling_size_MHz": 121, "highest_NQR_line_MHz": 60.6}, "Cu": {"Vzz_1e21_V_per_m2": -0.73, "asymmetry": 0.0, "Vzz_axis": "along c", "isotope": "63Cu", "quadrupole_coupling_size_MHz": 3.91, "highest_NQR_line_MHz": 1.95}, "O1": {"Vzz_1e21_V_per_m2": 12.5, "asymmetry": 0.17, "isotope": "17O", "quadrupole_coupling_size_MHz": 7.73, "highest_NQR_line_MHz": 2.3}, "O2": {"Vzz_1e21_V_per_m2": 0.74, "asymmetry": 0.0, "isotope": "17O", "quadrupole_coupling_size_MHz": 0.455, "highest_NQR_line_MHz": 0.137}}}, "structure": {"cell": {"a": 3.878, "c": 11.874}, "sites": [["Gd", "4e", 0, 0, 0.3499], ["Cu", "2a", 0, 0, 0], ["O", "4c", 0, 0.5, 0], ["O", "4d", 0, 0.5, 0.25]], "relaxed_in": "r²SCAN", "starting_structure": "a calculated one from the Materials Project"}, "ground_state": {"method": "r²SCAN", "program": "dft", "energy_above_hull_meV_per_atom": 9, "magnetic_order": "antiferromagnetic"}, "notes_on_the_results": {"notes": ["By Löwdin's projections, Cu's d orbitals hold 9.40 electrons, and dxy + dx²−y² − (dxz + dyz)/2 − dz² is −0.41, with z along the axis of Vzz. These counts move charge from anions to cations, so they compare only between sites with like neighbours, and to about 0.03 electron. A positive imbalance makes Vzz more positive, but uneven p orbitals, which aren't counted, often outweigh it.", "At Gd, O1 and O2, a coarser mesh of k-points may change the gradient by up to a quarter, or by 0.04 × 10²¹ V/m² where it is small.", "The remaining notes are on the crystal's structure and ground state.", "Another structure of this formula, one from the Materials Project in space group Cmce, lies 9 meV per atom below the crystal."]}, "run_times": {"this_property": ["r²SCAN single point with electric field gradients, 2 runs (7 atoms, spin-polarised): 69 s (2,048 k-points) and 82 s (4,608 k-points) on 16 vCPUs (AMD EPYC).", "r²SCAN single point (7 atoms, 972 k-points, spin-polarised): 2.5 min on 4 vCPUs (Intel Xeon).", "Together these used 50 vCPU-minutes."]}}